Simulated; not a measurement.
{"formula": "WP4O12", "space_group": "C2/m", "property": "electric field gradients and quadrupole couplings", "method": {"name": "r²SCAN+U (U = 3 eV on W)", "program": "dft", "known_error": "In our tests on 74 crystals, none a known magnet or with a U, 83 quadrupole couplings lay typically 10% from the measured ones, but small ones can be far off, and in four salts with nearly degenerate d orbitals Fe's Mössbauer splittings were mostly 1.6 to 3 times too large."}, "notes": ["The gradients are for atoms at rest. Vzz is the tensor's principal value of largest size. A coupling is the size of eQVzz/h, for the isotope's tabulated quadrupole moment Q (Stone, IAEA, INDC(NDS)-0833, 2021). A site's number counts its element's sites in the structure's order.", "Spin–orbit coupling is left out, which can move the gradients at and beside W. In our tests it moved some heavy elements' by next to nothing, and Bi's in Bi₂Se₃ by over half.", "We haven't compared a gradient at W with measurement, so the known error doesn't cover it.", "The gradients are those of the magnetic state, whose order, uneven filling of the orbitals or slight distortion can give a site a gradient or an asymmetry that the structure's symmetry forbids. Where it makes a site's atoms differ, the largest is given. An NQR line leaves out the hyperfine field of that order, which would split it.", "The remaining notes are on the crystal's structure and ground state.", "The gap in r²SCAN+U may be too narrow, but a U on Mo or W can also open a gap in a crystal that is really a metal.", "The magnetic orders were compared without spin–orbit coupling, which is strong on W, and can change which is lowest.", "r²SCAN+U can choose the wrong magnetic order, or give one to a crystal that really has none."], "caution": "The crystal's structure or ground state is in some doubt; see the notes after the results.", "structure": {"cell": {"a": 17.366, "b": 12.775, "c": 5.313, "beta": 104.69}, "sites": [["W", "4e", 0.25, 0.25, 0], ["P", "8j", 0.0801, 0.2268, 0.165], ["P", "8j", 0.1921, 0.3819, 0.4607], ["O", "4g", 0, 0.2805, 0], ["O", "4i", 0.3305, 0, 0.6098], ["O", "8j", 0.0714, 0.1331, 0.3071], ["O", "8j", 0.1096, 0.3279, 0.3587], ["O", "8j", 0.136, 0.2273, -0.018], ["O", "8j", 0.2189, 0.3742, 0.7535], ["O", "8j", 0.2514, 0.3455, 0.3189]], "relaxed_in": "r²SCAN+U (U = 3 eV on W)", "starting_structure": "a calculated one from the Materials Project"}, "values": {"sites": {"W": {"Vzz_1e21_V_per_m2": 24.6, "asymmetry": 0.57}, "P1": {"Vzz_1e21_V_per_m2": -8.72, "asymmetry": 0.48}, "P2": {"Vzz_1e21_V_per_m2": -4.96, "asymmetry": 0.6}, "O1": {"Vzz_1e21_V_per_m2": 13.5, "asymmetry": 0.47, "Vzz_axis": "at 25° to its shortest bond (to P)", "isotope": "17O", "quadrupole_coupling_size_MHz": 8.33, "highest_NQR_line_MHz": 2.4}, "O2": {"Vzz_1e21_V_per_m2": 14.9, "asymmetry": 0.24, "Vzz_axis": "along b", "isotope": "17O", "quadrupole_coupling_size_MHz": 9.22, "highest_NQR_line_MHz": 2.74}, "O3": {"Vzz_1e21_V_per_m2": 6.49, "asymmetry": 0.14, "Vzz_axis": "towards a neighbouring P", "isotope": "17O", "quadrupole_coupling_size_MHz": 4.02, "highest_NQR_line_MHz": 1.2}, "O4": {"Vzz_1e21_V_per_m2": 13.5, "asymmetry": 0.39, "Vzz_axis": "at 22° to its shortest bond (to P)", "isotope": "17O", "quadrupole_coupling_size_MHz": 8.38, "highest_NQR_line_MHz": 2.45}, "O5": {"Vzz_1e21_V_per_m2": 10.0, "asymmetry": 0.14, "Vzz_axis": "towards a neighbouring P", "isotope": "17O", "quadrupole_coupling_size_MHz": 6.19, "highest_NQR_line_MHz": 1.85}, "O6": {"Vzz_1e21_V_per_m2": 10.1, "asymmetry": 0.18, "Vzz_axis": "at 13° to its shortest bond (to P)", "isotope": "17O", "quadrupole_coupling_size_MHz": 6.22, "highest_NQR_line_MHz": 1.86}, "O7": {"Vzz_1e21_V_per_m2": 10.3, "asymmetry": 0.15, "Vzz_axis": "at 13° to its shortest bond (to P)", "isotope": "17O", "quadrupole_coupling_size_MHz": 6.35, "highest_NQR_line_MHz": 1.9}}}, "ground_state": {"method": "r²SCAN+U", "program": "dft", "energy_above_hull_meV_per_atom": 46, "magnetic_order": "antiferromagnetic"}, "notes_on_the_results": {"notes": ["By Löwdin's projections, O1's p orbital along the axis of Vzz holds 1.48 electrons, and the two across it 1.81 each on average; O2's p orbital along the axis of Vzz holds 1.48 electrons, and the two across it 1.82 each on average; O4's p orbital along the axis of Vzz holds 1.48 electrons, and the two across it 1.80 each on average. These counts move charge from anions to cations, so they compare only between sites with like neighbours, and to about 0.03 electron. In our tests such counts followed large changes of a gradient, but not always those of about 10%.", "The remaining notes are on the crystal's structure and ground state.", "The crystal's relaxation moved far from the starting structure.", "Another structure of this formula, one from the Materials Project in space group C2/c, lies 36 meV per atom below the crystal.", "The electrons with a U may settle in several states, and this is the lowest that a search found in this cell."]}, "run_times": {"this_property": ["r²SCAN+U single point with electric field gradients (68 atoms, 45 k-points, spin-polarised): 78 s on 16 vCPUs (AMD EPYC).", "r²SCAN+U single point (68 atoms, 45 k-points, spin-polarised): 1.9 min on 16 vCPUs (AMD EPYC).", "Together these used 52 vCPU-minutes."]}}